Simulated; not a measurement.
{"formula": "LaY2Mg3Ir2Pt", "space_group": "Amm2", "property": "plasma frequency and Fermi velocity", "method": {"name": "r²SCAN", "program": "The DFT code and BoltzTraP2 26.3.1", "known_error": "In our tests on 28 metals, its plasma frequencies missed the measured ones by 13% in the median and were mostly too high, most of all in the magnets Fe and FeSn, at 1.7 and 2.6 times the measured."}, "notes": ["BoltzTraP2 interpolated the bands from 8910 irreducible k-points. The sums over the Fermi surface are at 300 K, without spin–orbit coupling. The plasma frequency is Drude's, unscreened. All electrons are taken to have one mean free path λ, which isn't calculated. Correlations that make electrons heavier are left out."], "structure": {"cell": {"a": 4.056, "b": 12.721, "c": 7.435}, "sites": [["La", "2a", 0, 0, 0], ["Y", "4d", 0, 0.2072, 0.3723], ["Mg", "2b", 0.5, 0, 0.3398], ["Mg", "4e", 0.5, 0.1244, 0.6968], ["Ir", "4e", 0.5, 0.1691, 0.0766], ["Pt", "2a", 0, 0, 0.5714]], "relaxed_in": "r²SCAN", "starting_structure": "a calculated one from the Open Quantum Materials Database"}, "values": {"plasma_frequency_eV": 2.8, "rms_fermi_velocity_1e5_m_per_s": 3.58, "resistivity_times_mean_free_path_1e-16_ohm_m2": 24.7, "lowest_plasma_frequency_eV": 2.3, "highest_plasma_frequency_eV": 3.54, "resistivity_times_mean_free_path_along_best_axis_1e-16_ohm_m2": 15.3, "resistivity_times_mean_free_path_along_worst_axis_1e-16_ohm_m2": 37.4}, "ground_state": {"method": "r²SCAN", "program": "dft", "energy_above_hull_meV_per_atom": 1, "magnetic_order": "none"}, "notes_on_the_results": {"notes": ["The plasma frequency is 3.54 eV along a, 2.38 along c and 2.30 along b, with a root mean square of 2.80. On their own k-mesh, these sums have 0.50 states per eV and atom at the Fermi level.", "The resistivity times λ is 15.3 × 10⁻¹⁶ Ω m² along a, 33.8 along c and 37.4 along b, with a harmonic mean of 24.7."]}, "run_times": {"this_property": ["r²SCAN single point with band energies (9 atoms, 224 k-points, bands at 81 k-points): 30 s on 4 vCPUs (AMD EPYC).", "r²SCAN single point with band energies, 17 runs (9 atoms, 224 k-points): from 14 s (bands at 189 k-points) to 53 s (bands at 1,485 k-points) on 16 vCPUs (AMD EPYC), summing to 10 min.", "BoltzTraP2, band interpolation and Boltzmann transport, 4 runs (9 atoms, 6 bands): from 5 s (81 irreducible k-points) to 12 s (1,264 irreducible k-points) on 4 vCPUs (AMD EPYC), summing to 27 s.", "BoltzTraP2, band interpolation and Boltzmann transport, 2 runs (9 atoms, 6 bands): 51 s (3,372 irreducible k-points) and 5.6 min (8,910 irreducible k-points) on 32 vCPUs (AMD EPYC).", "Together these used 6.2 vCPU-hours."]}}